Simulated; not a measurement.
{"conductor": "Mo (bcc)", "space_group": "Im-3m (229)", "shape": "a free-standing wire along [111]", "atoms_in_the_bare_cut's_repeat": "Mo12", "nominal_diameter_nm_at_r²SCAN's_lattice": 0.94, "series": ["The wires of Mo (bcc) along [111]"], "about": "The ballistic conductance counts the channels that are open along the current, with the atoms at rest. It's the most that this perfect periodic structure could pass, with ideal contacts, and isn't a resistivity: a real line conducts far less once it's longer than a mean free path, and roughness can scatter its surface's states most.", "method": "Plane-wave PAW DFT in VASP, in r²SCAN, PBEsol, RPBE and PBEsol+SOC, at 450 eV, with the datasets Mo_pv, about 11 Å of vacuum and no dipole correction. The structure is r²SCAN's, and in PBEsol and RPBE it's scaled evenly to that method's own bulk volume, without being relaxed again. PBEsol+SOC adds spin–orbit coupling to PBEsol's converged potential, without further self-consistency. The self-consistent run, which gives the work function, has a Gaussian smearing of 0.06 eV, and k-points that span 60 Å or more. In its fixed potential we took the bands and their slopes at 96 k-points in r²SCAN, on a mesh that is 4 times as fine near the Fermi level. Our own script then continued each level linearly across its cell of that mesh, found the chemical potential at 300 K, and averaged the number of open channels over the electrons' energies. The bulk's values are calculated likewise, along the same direction. The nominal diameter and cross-section are those of a cylinder that holds the conductor's atoms at the bulk's mean volume for an atom. The excess energy is at 0 K, over as much of the bulk crystal as its atoms make. 1 fΩ m² is 10⁻¹⁵ Ω m², and one quantum is 77.5 µS.", "structure_found_by": "Of the round cuts of about this diameter through the crystal, we took the one that breaks the fewest bonds for its girth, by a count of bonds and not by DFT. It keeps r²SCAN's bulk lattice along its axis, in the shortest repeat. PBEsol relaxed all its atoms, both as cut and from a shaken start with no symmetry. The shaken one ended no lower, to within 5 meV, so r²SCAN then relaxed the other. Longer repeats and other packings weren't searched, so it needn't be the lowest form, and a real wire might reconstruct or break up. r²SCAN's relaxation has 0.1 eV of smearing, and k-points that span 40 Å or more. With those it also tried a start with parallel moments and one with mixed signs. No moment of 0.1 μB stayed that lowers the cell by 3 meV. r²SCAN's final run at that structure had no spin and a conductance along [111] of 1.11 per fΩ m². Another start ended 7 meV lower, with a largest moment of 0.11 μB and a conductance along [111] of 1.14 per fΩ m². On k-points that span 150 Å, a new start gained 2.5 meV at best. We then relaxed it once more, from that other start, with those k-points and the final run's smearing, and with each stage taking the last one's density. It then lay 3 meV below the first of those two states. The results are all at this last structure, where the other methods start from its moments, and take a start from larger ones only if it ends over 3 meV lower. Another magnetic order may be lower still.", "tests": "Our sums gave free electrons' exact conductance within 1% in one, two and three dimensions, but they can miscount at a node or a small gap, usually upwards, unless the mesh there is very fine. Several metals' bulk conductances are within about 1% of those that a second code, our DFT code, gave by another method, and CoSi's and CuAl2's within 3%. A finer mesh moved most tested bulks' by at most about 1%. In six wires, of Cu, Ru, Mo, NiAl, CoSi and NbAs, a cutoff of 600 eV, 5 Å more vacuum or denser k-points in the self-consistent run moved r²SCAN's conductance by at most 1.3%, its excess energy by 0.2% and its work function by 0.09 eV (2%). Two other settings matter more. ", "lab_check": "The conductance hasn't been checked against measurements. The work functions missed our check, on 24 clean faces of ten elements, in films of 1.5 nm or more, against Derry, Kern and Worth's recommended values (as arXiv:1902.07811 quotes them). On average r²SCAN's were 0.28 eV (5.9%) off, PBEsol's 0.20 eV (4.2%) and RPBE's 0.41 eV (8.7%), mostly too low, where our mark was 5%. Their changes between faces were 38 to 43% off, against a mark of 35%, though about 89% had the right sign.", "doubts": ["Some of these results are doubtful; see the notes after them."], "results": {"r²SCAN": {"ballistic_conductance_along": {"[111]": {"in_quanta_of_2e2_over_h": 10.2, "per_area_of_the_cross_section_per_fOhm_m2": 1.15, "the_bulk's_per_fOhm_m2": 1.2, "over_the_bulk's": 0.953, "quanta_with_the_chemical_potential_shifted_by_eV": {"-0.2": 10.7, "-0.1": 10.9, "+0.1": 10.7, "+0.2": 13.5}, "percent_in_the_up_spin": 49, "conductivity_over_the_bulk's_if_all_states_had_one_lifetime": 0.59}}, "density_of_states_at_the_chemical_potential_per_eV_and_atom_of_the_conductor": 0.963, "the_bulk's_density_of_states": 0.543, "work_function_eV": 4.22, "excess_energy_eV_per_atom": 1.371, "excess_energy_per_nominal_surface_J_m2": 3.28, "moments_in_the_atoms'_spheres_muB": {"least": -0.01, "most": 0.12, "sum": 0.75}}, "PBEsol": {"lengths_scaled_by": 0.992, "ballistic_conductance_along": {"[111]": {"in_quanta_of_2e2_over_h": 10.5, "per_area_of_the_cross_section_per_fOhm_m2": 1.19, "the_bulk's_per_fOhm_m2": 1.29, "over_the_bulk's": 0.925, "quanta_with_the_chemical_potential_shifted_by_eV": {"-0.2": 11.8, "-0.1": 11.4, "+0.1": 12.4, "+0.2": 15.2}, "conductivity_over_the_bulk's_if_all_states_had_one_lifetime": 0.534}}, "density_of_states_at_the_chemical_potential_per_eV_and_atom_of_the_conductor": 1.23, "the_bulk's_density_of_states": 0.584, "work_function_eV": 4.3, "excess_energy_eV_per_atom": 1.4, "excess_energy_per_nominal_surface_J_m2": 3.4, "moments_in_the_atoms'_spheres_muB": "none"}, "RPBE": {"lengths_scaled_by": 1.0062, "ballistic_conductance_along": {"[111]": {"in_quanta_of_2e2_over_h": 10.1, "per_area_of_the_cross_section_per_fOhm_m2": 1.12, "the_bulk's_per_fOhm_m2": 1.22, "over_the_bulk's": 0.915, "quanta_with_the_chemical_potential_shifted_by_eV": {"-0.2": 10.7, "-0.1": 11.2, "+0.1": 11.8, "+0.2": 15.1}, "conductivity_over_the_bulk's_if_all_states_had_one_lifetime": 0.533}}, "density_of_states_at_the_chemical_potential_per_eV_and_atom_of_the_conductor": 1.28, "the_bulk's_density_of_states": 0.602, "work_function_eV": 4.05, "excess_energy_eV_per_atom": 1.203, "excess_energy_per_nominal_surface_J_m2": 2.84, "moments_in_the_atoms'_spheres_muB": "none"}, "PBEsol+SOC": {"lengths_scaled_by": 0.992, "ballistic_conductance_along": {"[111]": {"in_quanta_of_2e2_over_h": 10.5, "per_area_of_the_cross_section_per_fOhm_m2": 1.2, "the_bulk's_per_fOhm_m2": 1.28, "over_the_bulk's": 0.937, "quanta_with_the_chemical_potential_shifted_by_eV": {"-0.2": 11.7, "-0.1": 11.3, "+0.1": 12.0, "+0.2": 14.9}, "conductivity_over_the_bulk's_if_all_states_had_one_lifetime": 0.526}}, "density_of_states_at_the_chemical_potential_per_eV_and_atom_of_the_conductor": 1.25, "the_bulk's_density_of_states": 0.583}}, "agreement_on_the_conductance_per_area": {"[111]": {"range_across_methods_as_percent_of_their_mean": 7, "it_is": "below the bulk's in every method"}}, "inside_the_wire": {"about": "In r²SCAN. The shares of the conductance along [111] weigh each state by its projections on the atoms' spheres, which favour d orbitals.", "a_bond_joins_atoms_of_the_ideal_cut_within_A": 3.28, "percent_of_the_bulk's_bonds_lost": 29, "mean_change_in_a_bond's_length_percent": -2.7, "widest_distance_across_between_nuclei_A": 7.4, "percent_of_atoms_that_lost_a_bond": 75, "percent_of_the_conductance_on_those": 88}, "structure_in_r²SCAN": {"repeat_A": [[2.7315, 0.0, 0.0]], "currents'_directions": {"[111]": [1.0, 0.0, 0.0]}, "atoms_A": [["Mo", 0.0, 4.725, 6.67], ["Mo", 0.911, 3.414, 8.941], ["Mo", 1.821, 6.036, 8.941], ["Mo", 1.821, 2.24, 6.749], ["Mo", 0.911, 7.21, 6.749], ["Mo", 0.97, 3.527, 4.624], ["Mo", 1.761, 5.923, 4.624], ["Mo", 0.0, 4.725, 11.053], ["Mo", -0.059, 1.043, 8.927], ["Mo", 0.059, 8.407, 8.927], ["Mo", 1.882, 2.241, 11.001], ["Mo", 0.85, 7.209, 11.001]], "their_moments_muB": [-0.01, -0.01, -0.01, 0.02, 0.02, 0.12, 0.12, 0.02, 0.12, 0.12, 0.12, 0.12]}, "notes_on_the_results": {"doubts": ["It has moments in r²SCAN, unlike the bulk in these runs. r²SCAN tends to overestimate a metal's moments, so they may be too large or spurious.", "The methods differ by over half on the largest moment, which is part of their spread.", "In r²SCAN two starts ended in different states of the spins, and this is the lowest that we found."]}, "run_times": ["r²SCAN relaxation of a bulk crystal, in VASP, 2 runs (1 atoms): 13 to 24 s each on 16 vCPUs (AMD EPYC).", "r²SCAN bands of a bulk crystal, in VASP (1 atoms): 185 s on 16 vCPUs (AMD EPYC).", "PBEsol relaxation of a bulk crystal, in VASP, 2 runs (1 atoms): 6 to 12 s each on 16 vCPUs (AMD EPYC).", "PBEsol bands of a bulk crystal, in VASP (1 atoms): 104 s on 16 vCPUs (AMD EPYC).", "RPBE relaxation of a bulk crystal, in VASP, 2 runs (1 atoms): 9 to 10 s each on 16 vCPUs (AMD EPYC).", "RPBE bands of a bulk crystal, in VASP (1 atoms): 79 s on 16 vCPUs (AMD EPYC).", "PBEsol bands with spin–orbit coupling of a bulk crystal, in VASP (1 atoms): 336 s on 16 vCPUs (AMD EPYC).", "PBEsol relaxation of a wire, in VASP, 2 runs (12 atoms): 180 to 518 s each on 16 vCPUs (AMD EPYC).", "r²SCAN relaxation of a wire, in VASP (12 atoms): 310 s on 16 vCPUs (AMD EPYC).", "r²SCAN single point of a wire, in VASP, 7 runs (12 atoms): 337 to 2,692 s each on 16 vCPUs (AMD EPYC, Intel Xeon).", "r²SCAN bands of a wire, in VASP, 3 runs (12 atoms): 1,416 to 5,911 s each on 16 vCPUs (AMD EPYC, Intel Xeon).", "r²SCAN single point of a bulk crystal, in VASP (1 atoms): 33 s on 16 vCPUs (AMD EPYC).", "PBEsol bands of a wire, in VASP, 2 runs (12 atoms): 705 to 1,446 s each on 16 vCPUs (Intel Xeon).", "PBEsol single point of a bulk crystal, in VASP (1 atoms): 22 s on 16 vCPUs (Intel Xeon).", "RPBE bands of a wire, in VASP, 2 runs (12 atoms): 726 to 1,554 s each on 16 vCPUs (AMD EPYC, Intel Xeon).", "RPBE single point of a bulk crystal, in VASP (1 atoms): 19 s on 16 vCPUs (AMD EPYC).", "PBEsol bands with spin–orbit coupling of a wire, in VASP, 2 runs (12 atoms): 3,014 to 3,384 s each on 16 vCPUs (AMD EPYC, Intel Xeon).", "r²SCAN relaxation and then bands of a wire, in VASP (12 atoms): 3,071 s on 16 vCPUs (AMD EPYC).", "PBEsol single point of a wire, in VASP (12 atoms): 171 s on 16 vCPUs (AMD EPYC).", "RPBE single point of a wire, in VASP (12 atoms): 243 s on 16 vCPUs (AMD EPYC)."]}